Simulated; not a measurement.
{"material": "PtGe₂ on InAs(110)", "family": "semiconductors under one contact", "design": {"semiconductor": "InAs", "face": "(110)", "contact": "PtGe2"}, "name": "PtGe₂ on InAs(110)", "semiconductor": "InAs", "semiconductor_face": "(110)", "contact": "PtGe2", "contact_structure": "CaCl₂ type", "contact_space_group": "Pnnm", "spin": "none, so any magnetic order is left out", "terminating_element": null, "segregated_element": null, "method": "Periodic cells of alternating semiconductor and contact, each with two interfaces and its own orientation of the contact, which takes the strain. The learned potential PET-MAD chose each cell's endings and arrangement. Our DFT code then relaxed all but the semiconductor's middle in r²SCAN (PAW, 480 eV). A barrier joins r²SCAN's Fermi level to the bulk's HSE06 band edges through the electrostatic potential in that middle, with spin–orbit coupling in the valence edge. It and the interface energy are means of the cell's two interfaces. The interface energy is against the bulk semiconductor and the strained contact, whose strain energy is the learned potential's, at the chemical potentials given, which are in the middle of any range that is left free, and against the pure element for any added atoms. That with no reservoir has each cell at the potentials that favour it least, of those that the two crystals allow. A relaxation has settled once its forces are under 0.12 eV/Å and the next step promises under 0.03 eV, or once they are under 0.35 eV/Å and two steps have gained under 0.03 eV.", "check_against_measurements": {"summary": "The calculated electron barriers were compared with 84 published values, for cleanly laid metals and a few silicides on 16 semiconductors, and their difference between two semiconductors under one contact was 0.42 eV off (root mean square), or 0.38 eV without two partly finished cases. Diamond, SiC, GaN and ZnO were then set aside, as their barriers had been 0.6 to 1.2 eV off in separate checks of changing the contact, and on the other eleven it was 0.30 eV off, against 0.58 eV for predicting none, with barriers that were 0.16 eV too low on average, and nearly 0.4 eV on ZnS, ZnTe and CdTe. The difference between two contacts on one III–V crystal was worse than predicting none, and so was that between two nitrides or other such compounds on Si or Ge. On Ge, counting a later comparison, six of the seven contacts that were calculated under 0.35 eV measure 0.49 to 0.60. The ordered alloys, InAs, GaSb, AlSb, AlP, BP, BAs, BeTe, CdSe, the polar faces of CdS, compound contacts on any of these but Si and Ge, hole barriers, interface energies and the effect of changing the face are unchecked.", "properties": {"electron barrier": {"bar": "missed, with an error in a change of 0.42 eV, against a bar of 0.40 and 1.50 for predicting no change, once two partly finished cases are counted", "least_change_taken_as_resolved": "0.45 eV"}}, "failed": {"a barrier's change between two contacts on one III–V crystal": "an error in a change of 0.22 eV, against a bar of 0.40 and 0.17 for predicting no change", "a barrier's change between two nitrides or other such compounds on Si or Ge": "an error in a change of 0.36 eV, against a bar of 0.40 and 0.26 for predicting no change"}}, "notes": ["arsenic's chemical potential is against its layers as r²SCAN relaxed them, which lie much further apart than in grey arsenic", "every interface is clean and at 0 K; the search lets the outer 3 to 4 Å of each crystal mix, which for a reactive metal can take up most or all of the contact, as that may be only 11 Å thick", "the search is short and can miss the lowest arrangement, and the barriers have no image lowering or band bending", "the k-mesh is shifted to leave out the zone's centre, so states at a band's very edge aren't sampled; a negative barrier means that the Fermi level lies in the band, and its size is rough", "VASP supplied the band edges' small steps from the k-mesh to the true extrema, and the spin–orbit shift"], "caution": "Some of these results are doubtful; see the notes after them.", "electron_barrier_eV": -0.24, "hole_barrier_eV": 0.49, "hse06_band_gap_eV": 0.25, "interface_energy_J_per_m2": 0.66, "interface_energy_with_no_reservoir_J_per_m2": 0.85, "values_are": "means over the cells", "cells_without_a_result": 0, "barrier_standard_error_eV": 0.07, "barrier_standard_error_is": "from the 0.14 eV by which such a contact's cells usually scatter", "chemical_potentials_against_the_elements_eV": {"In": -0.39, "As": -0.39, "Pt": -0.49, "Ge": -0.24}, "cells": [{"contact_face": "(110)", "contact_strains_percent": [2.9, 1.9], "area_angstrom2": 52.8, "formula": "As24Ge27In25Pt16", "electron_barrier_eV": -0.2, "hole_barrier_eV": 0.45, "interface_energy_J_per_m2": 0.64, "k_mesh": [4, 4, 1], "largest_force_eV_per_angstrom": 0.077, "relaxation_settled": true, "thickest_mixed_layer_angstrom": 0.0, "contact_atoms": 43, "contact_atoms_over_3.6_angstrom_from_the_semiconductors": 28, "structure_from_the_learned_potential": {"lattice_angstrom": [[0.0, 6.108, 0.0], [-8.638, 0.0, 0.0], [-2.517, 1.658, 41.02]], "species": ["Ge", "Ge", "Ge", "Ge", "Ge", "Ge", "Pt", "Pt", "Pt", "Pt", "Ge", "Ge", "In", "In", "In", "As", "As", "As", "As", "In", "In", "In", "In", "As", "As", "In", "As", "In", "As", "In", "As", "In", "As", "In", "As", "In", "As", "In", "As", "In", "As", "In", "As", "In", "As", "In", "As", "In", "As", "In", "As", "As", "In", "As", "In", "In", "As", "As", "As", "In", "In", "Ge", "Pt", "Pt", "Pt", "Pt", "Ge", "Ge", "Ge", "Ge", "Ge", "Ge", "Ge", "Ge", "Pt", "Pt", "Pt", "Pt", "Ge", "Ge", "Ge", "Ge", "Ge", "Ge", "Ge", "Ge", "Pt", "Pt", "Pt", "Pt", "Ge", "Ge"], "cartesian_positions_angstrom": [[-5.519, 3.215, -17.094], [-5.513, 0.146, -17.074], [-8.015, 0.048, -16.727], [-8.056, 3.287, -16.683], [-2.475, 1.53, -15.676], [-2.443, 4.919, -15.614], [0.024, 1.649, -14.984], [-4.214, 3.222, -14.922], [-4.512, 0.11, -14.758], [-0.031, 4.782, -14.674], [-6.247, 4.591, -14.26], [-6.26, 1.811, -14.13], [-1.783, 3.178, -13.395], [-0.052, 5.9, -12.143], [-4.266, 6.092, -11.991], [-6.538, 1.365, -11.732], [-2.086, 1.414, -11.549], [-4.298, 4.547, -9.802], [-0.01, 4.595, -9.773], [-6.504, 3.083, -9.711], [-2.13, 3.07, -9.5], [-4.348, 6.068, -7.601], [-8.606, 6.094, -7.579], [-6.468, 1.533, -7.57], [-2.164, 1.451, -7.466], [-2.16, 3.054, -5.399], [-4.319, 4.581, -5.399], [-6.478, 3.054, -5.399], [0.0, 4.581, -5.399], [0.0, 0.0, -3.239], [-2.16, 1.527, -3.239], [-4.319, 0.0, -3.239], [-6.478, 1.527, -3.239], [-6.478, 3.054, -1.08], [0.0, 4.581, -1.08], [-2.16, 3.054, -1.08], [-4.319, 4.581, -1.08], [-4.319, 0.0, 1.08], [-6.478, 1.527, 1.08], [0.0, 0.0, 1.08], [-2.16, 1.527, 1.08], [-2.16, 3.054, 3.239], [-4.319, 4.581, 3.239], [-6.478, 3.054, 3.239], [0.0, 4.581, 3.239], [0.0, 0.0, 5.399], [-2.16, 1.527, 5.399], [-4.319, 0.0, 5.399], [-6.478, 1.527, 5.399], [-6.48, 3.176, 7.485], [-4.241, 4.55, 7.517], [-0.084, 4.54, 7.533], [-2.163, 2.91, 7.656], [-6.522, 1.507, 9.507], [-4.32, 0.071, 9.573], [-0.045, 0.021, 9.61], [-2.172, 1.591, 10.031], [-5.142, 4.587, 11.554], [-7.593, 4.957, 11.857], [-6.261, 2.035, 12.059], [-1.979, 3.109, 12.562], [-2.079, 0.269, 13.294], [-8.127, 3.336, 13.67], [-3.958, 4.832, 13.71], [-8.262, 0.294, 13.781], [-4.091, 1.74, 13.877], [-5.878, 0.176, 14.613], [-5.802, 3.383, 14.691], [-0.22, 1.882, 15.607], [-0.266, 4.804, 15.629], [-2.794, 4.832, 15.953], [-2.74, 1.821, 16.004], [-5.886, 0.268, 17.13], [-5.881, 3.329, 17.179], [-7.797, 4.857, 17.895], [-7.791, 1.807, 17.892], [-3.455, 0.266, 17.878], [-3.459, 3.333, 17.913], [-1.052, 0.273, 18.697], [-1.051, 3.328, 18.726], [-4.128, 4.863, 19.823], [-4.127, 1.789, 19.81], [-6.663, 4.857, 20.133], [-6.659, 1.802, 20.13], [-1.105, 0.268, 21.221], [-1.124, 3.331, 21.242], [-3.022, 4.866, 22.078], [-3.01, 1.783, 22.051], [-7.322, 0.281, 22.048], [-7.341, 3.327, 22.047], [-4.916, 0.274, 22.871], [-4.92, 3.312, 22.843]]}, "structure_relaxed_in_r2scan": {"lattice_angstrom": [[0.0, 6.108, 0.0], [-8.638, 0.0, 0.0], [-2.571, 1.663, 41.059]], "species": ["Ge", "Ge", "Ge", "Ge", "Ge", "Ge", "Pt", "Pt", "Pt", "Pt", "Ge", "Ge", "In", "In", "In", "As", "As", "As", "As", "In", "In", "In", "In", "As", "As", "In", "As", "In", "As", "In", "As", "In", "As", "In", "As", "In", "As", "In", "As", "In", "As", "In", "As", "In", "As", "In", "As", "In", "As", "In", "As", "As", "In", "As", "In", "In", "As", "As", "As", "In", "In", "Ge", "Pt", "Pt", "Pt", "Pt", "Ge", "Ge", "Ge", "Ge", "Ge", "Ge", "Ge", "Ge", "Pt", "Pt", "Pt", "Pt", "Ge", "Ge", "Ge", "Ge", "Ge", "Ge", "Ge", "Ge", "Pt", "Pt", "Pt", "Pt", "Ge", "Ge"], "cartesian_positions_angstrom": [[-5.485, 3.246, -17.13], [-5.501, 0.148, -17.107], [-7.987, 0.055, -16.76], [-8.018, 3.294, -16.691], [-2.484, 1.532, -15.674], [-2.435, 4.866, -15.653], [0.02, 1.654, -14.989], [-4.266, 3.215, -14.926], [-4.477, 0.098, -14.813], [-0.036, 4.774, -14.708], [-6.246, 4.651, -14.168], [-6.274, 1.778, -14.206], [-1.777, 3.165, -13.43], [-0.045, 5.919, -12.188], [-4.306, 6.074, -12.019], [-6.533, 1.396, -11.759], [-2.116, 1.411, -11.561], [-4.303, 4.555, -9.8], [-0.022, 4.618, -9.788], [-6.517, 3.1, -9.724], [-2.13, 3.068, -9.517], [-4.35, 6.072, -7.606], [-8.611, 6.097, -7.586], [-6.474, 1.539, -7.577], [-2.168, 1.458, -7.47], [-2.16, 3.054, -5.399], [-4.319, 4.581, -5.399], [-6.478, 3.054, -5.399], [0.0, 4.581, -5.399], [0.0, 0.0, -3.239], [-2.16, 1.527, -3.239], [-4.319, 0.0, -3.239], [-6.478, 1.527, -3.239], [-6.478, 3.054, -1.08], [0.0, 4.581, -1.08], [-2.16, 3.054, -1.08], [-4.319, 4.581, -1.08], [-4.319, 0.0, 1.08], [-6.478, 1.527, 1.08], [0.0, 0.0, 1.08], [-2.16, 1.527, 1.08], [-2.16, 3.054, 3.239], [-4.319, 4.581, 3.239], [-6.478, 3.054, 3.239], [0.0, 4.581, 3.239], [0.0, 0.0, 5.399], [-2.16, 1.527, 5.399], [-4.319, 0.0, 5.399], [-6.478, 1.527, 5.399], [-6.465, 3.177, 7.503], [-4.227, 4.552, 7.517], [-0.08, 4.526, 7.512], [-2.16, 2.892, 7.668], [-6.519, 1.463, 9.486], [-4.3, 0.049, 9.603], [-0.051, -0.009, 9.601], [-2.154, 1.593, 10.041], [-5.132, 4.536, 11.548], [-7.592, 4.936, 11.837], [-6.352, 2.006, 12.067], [-1.96, 3.164, 12.602], [-2.041, 0.272, 13.342], [-8.118, 3.366, 13.712], [-3.953, 4.869, 13.719], [-8.21, 0.273, 13.788], [-4.068, 1.751, 13.884], [-5.848, 0.204, 14.663], [-5.777, 3.385, 14.706], [-0.205, 1.879, 15.591], [-0.249, 4.833, 15.664], [-2.781, 4.852, 15.965], [-2.737, 1.841, 16.032], [-5.872, 0.284, 17.174], [-5.876, 3.344, 17.183], [-7.787, 4.866, 17.92], [-7.808, 1.827, 17.899], [-3.437, 0.277, 17.896], [-3.451, 3.356, 17.923], [-1.042, 0.276, 18.72], [-1.046, 3.354, 18.759], [-4.136, 4.878, 19.842], [-4.155, 1.812, 19.82], [-6.662, 4.873, 20.163], [-6.67, 1.834, 20.144], [-1.134, 0.29, 21.216], [-1.145, 3.339, 21.263], [-3.031, 4.88, 22.099], [-3.035, 1.792, 22.06], [-7.354, 0.31, 22.053], [-7.366, 3.348, 22.084], [-4.946, 0.293, 22.869], [-4.937, 3.325, 22.874]]}}, {"contact_face": "(120)", "contact_strains_percent": [2.9, -1.0], "area_angstrom2": 79.1, "formula": "As41Ge40In42Pt23", "electron_barrier_eV": -0.31, "hole_barrier_eV": 0.56, "interface_energy_J_per_m2": 0.77, "rough_electron_barriers_at_the_semiconductors_upper_and_lower_faces_from_the_field_in_its_middle_eV": [-0.37, -0.25], "k_mesh": [4, 2, 1], "largest_force_eV_per_angstrom": 0.119, "relaxation_settled": true, "thickest_mixed_layer_angstrom": 0.0, "contact_atoms": 63, "contact_atoms_over_3.6_angstrom_from_the_semiconductors": 40, "structure_from_the_learned_potential": {"lattice_angstrom": [[0.0, 6.108, 0.0], [-12.957, 0.0, 0.0], [-5.832, 2.247, 43.981]], "species": ["Pt", "Pt", "Ge", "Ge", "Ge", "Ge", "Ge", "Pt", "Ge", "Pt", "Ge", "Ge", "Pt", "Pt", "As", "As", "In", "In", "In", "In", "As", "As", "In", "As", "In", "As", "As", "In", "In", "As", "In", "In", "As", "As", "In", "In", "As", "In", "As", "In", "As", "In", "As", "In", "As", "In", "As", "In", "As", "In", "As", "In", "As", "In", "As", "In", "As", "In", "As", "In", "As", "In", "As", "In", "As", "In", "As", "In", "As", "In", "As", "In", "As", "In", "As", "In", "In", "As", "As", "As", "In", "In", "In", "As", "As", "In", "As", "In", "As", "As", "In", "As", "In", "As", "As", "In", "In", "Pt", "Pt", "Pt", "Ge", "Ge", "Ge", "Ge", "Pt", "Pt", "Ge", "Ge", "Ge", "Ge", "Pt", "Pt", "Ge", "Ge", "Ge", "Ge", "Pt", "Pt", "Ge", "Ge", "Ge", "Ge", "Pt", "Pt", "Ge", "Ge", "Ge", "Ge", "Pt", "Pt", "Ge", "Ge", "Ge", "Ge", "Pt", "Pt", "Ge", "Ge", "Ge", "Ge", "Pt", "Pt", "Ge", "Ge", "Ge", "Ge"], "cartesian_positions_angstrom": [[-7.882, 4.393, -17.806], [-7.86, 1.326, -17.549], [-5.734, 4.244, -16.642], [-11.821, 3.005, -16.499], [-1.845, 4.551, -16.522], [-11.562, 5.91, -16.441], [-1.826, 1.184, -16.447], [-3.68, 2.792, -16.422], [-9.298, 2.938, -16.358], [-4.025, 5.916, -16.229], [-9.081, 5.825, -16.079], [-5.894, 1.444, -16.02], [-12.793, 1.368, -14.995], [-12.922, 4.536, -14.817], [-8.542, 4.57, -13.978], [-4.17, 4.775, -13.916], [-6.251, 3.092, -13.849], [-2.039, 3.122, -13.829], [-10.92, 3.401, -13.519], [-0.04, 5.868, -12.381], [-10.877, 1.41, -11.857], [-2.051, 1.456, -11.813], [-8.616, 0.056, -11.807], [-6.459, 1.56, -11.738], [-4.28, 0.086, -11.696], [-12.938, 4.641, -9.896], [-8.681, 4.564, -9.707], [-10.866, 3.026, -9.7], [-2.065, 3.055, -9.684], [-4.271, 4.546, -9.655], [-6.484, 3.114, -9.604], [0.006, 6.062, -7.617], [-10.814, 1.514, -7.55], [-2.128, 1.516, -7.55], [-8.656, 6.107, -7.548], [-4.295, 6.122, -7.533], [-6.48, 1.502, -7.53], [-10.797, 3.054, -5.399], [0.0, 4.581, -5.399], [-6.478, 3.054, -5.399], [-8.638, 4.581, -5.399], [-2.16, 3.054, -5.399], [-4.319, 4.581, -5.399], [-8.638, 0.0, -3.239], [-10.797, 1.527, -3.239], [-4.319, 0.0, -3.239], [-6.478, 1.527, -3.239], [0.0, 0.0, -3.239], [-2.16, 1.527, -3.239], [-6.478, 3.054, -1.08], [-8.638, 4.581, -1.08], [-2.16, 3.054, -1.08], [-4.319, 4.581, -1.08], [-10.797, 3.054, -1.08], [0.0, 4.581, -1.08], [-4.319, 0.0, 1.08], [-6.478, 1.527, 1.08], [0.0, 0.0, 1.08], [-2.16, 1.527, 1.08], [-8.638, 0.0, 1.08], [-10.797, 1.527, 1.08], [-2.16, 3.054, 3.239], [-4.319, 4.581, 3.239], [-10.797, 3.054, 3.239], [0.0, 4.581, 3.239], [-6.478, 3.054, 3.239], [-8.638, 4.581, 3.239], [0.0, 0.0, 5.399], [-2.16, 1.527, 5.399], [-8.638, 0.0, 5.399], [-10.797, 1.527, 5.399], [-4.319, 0.0, 5.399], [-6.478, 1.527, 5.399], [-6.484, 3.07, 7.521], [-8.657, 4.56, 7.548], [-2.162, 3.07, 7.551], [-10.817, 3.039, 7.555], [-4.322, 4.591, 7.57], [-12.96, 4.585, 7.574], [-6.528, 1.485, 9.639], [-4.292, 0.088, 9.672], [-8.675, 6.061, 9.702], [-0.06, 6.116, 9.724], [-10.821, 1.472, 9.717], [-2.15, 1.59, 9.765], [-6.405, 3.156, 11.628], [-4.264, 4.642, 11.792], [-10.822, 3.081, 11.778], [-0.048, 4.536, 11.869], [-8.665, 4.561, 11.897], [-2.2, 2.978, 12.034], [-5.708, 2.06, 13.961], [-9.0, -0.003, 14.064], [-11.215, 1.86, 14.174], [-3.178, 1.549, 14.189], [-12.544, 5.419, 14.308], [-4.516, 5.218, 14.378], [-0.69, 1.98, 14.693], [-6.803, 0.49, 15.51], [-6.624, 3.693, 15.521], [-10.582, 5.078, 16.464], [-0.797, 3.694, 16.516], [-10.48, 2.124, 16.573], [-0.834, 0.445, 16.681], [-2.816, 2.04, 16.7], [-2.949, 5.1, 16.833], [-8.003, 2.139, 16.971], [-8.071, 5.089, 17.031], [-4.866, 0.58, 17.106], [-4.8, 3.514, 17.13], [-11.761, 0.537, 18.096], [-11.808, 3.607, 18.103], [-2.519, 5.123, 19.305], [-2.522, 2.081, 19.225], [-5.808, 0.547, 19.409], [-5.808, 3.606, 19.411], [-7.828, 5.131, 19.528], [-7.811, 2.084, 19.486], [-9.833, 0.557, 19.685], [-9.845, 3.596, 19.68], [-0.03, 5.126, 19.726], [-0.054, 2.072, 19.713], [-3.786, 0.56, 20.861], [-3.786, 3.592, 20.878], [-7.514, 5.139, 22.014], [-7.494, 2.07, 21.979], [-10.716, 0.561, 22.034], [-10.692, 3.59, 22.028], [-12.728, 5.112, 22.206], [-12.748, 2.09, 22.202], [-1.796, 0.543, 22.36], [-1.819, 3.602, 22.427], [-5.026, 5.129, 22.488], [-5.018, 2.071, 22.51], [-8.753, 0.578, 23.606], [-8.72, 3.579, 23.599], [-12.48, 5.02, 24.688], [-12.475, 2.134, 24.68], [-2.735, 0.556, 24.678], [-2.711, 3.604, 24.794], [-4.77, 5.143, 24.988], [-4.708, 2.083, 25.008], [-6.768, 0.586, 25.126], [-6.758, 3.563, 25.172], [-9.987, 5.11, 25.131], [-10.015, 2.118, 25.224]]}, "structure_relaxed_in_r2scan": {"lattice_angstrom": [[0.0, 6.108, 0.0], [-12.957, 0.0, 0.0], [-5.876, 2.258, 44.008]], "species": ["Pt", "Pt", "Ge", "Ge", "Ge", "Ge", "Ge", "Pt", "Ge", "Pt", "Ge", "Ge", "Pt", "Pt", "As", "As", "In", "In", "In", "In", "As", "As", "In", "As", "In", "As", "As", "In", "In", "As", "In", "In", "As", "As", "In", "In", "As", "In", "As", "In", "As", "In", "As", "In", "As", "In", "As", "In", "As", "In", "As", "In", "As", "In", "As", "In", "As", "In", "As", "In", "As", "In", "As", "In", "As", "In", "As", "In", "As", "In", "As", "In", "As", "In", "As", "In", "In", "As", "As", "As", "In", "In", "In", "As", "As", "In", "As", "In", "As", "As", "In", "As", "In", "As", "As", "In", "In", "Pt", "Pt", "Pt", "Ge", "Ge", "Ge", "Ge", "Pt", "Pt", "Ge", "Ge", "Ge", "Ge", "Pt", "Pt", "Ge", "Ge", "Ge", "Ge", "Pt", "Pt", "Ge", "Ge", "Ge", "Ge", "Pt", "Pt", "Ge", "Ge", "Ge", "Ge", "Pt", "Pt", "Ge", "Ge", "Ge", "Ge", "Pt", "Pt", "Ge", "Ge", "Ge", "Ge", "Pt", "Pt", "Ge", "Ge", "Ge", "Ge"], "cartesian_positions_angstrom": [[-7.858, 4.375, -17.801], [-7.872, 1.324, -17.59], [-5.773, 4.279, -16.516], [-11.832, 3.013, -16.505], [-1.821, 4.558, -16.541], [-11.536, 5.875, -16.496], [-1.843, 1.186, -16.465], [-3.68, 2.832, -16.444], [-9.334, 2.919, -16.394], [-4.003, 5.914, -16.238], [-9.072, 5.79, -16.095], [-5.879, 1.436, -16.089], [-12.813, 1.334, -15.027], [-12.929, 4.548, -14.83], [-8.552, 4.618, -13.936], [-4.191, 4.726, -13.949], [-6.326, 3.062, -13.894], [-2.012, 3.12, -13.848], [-10.92, 3.386, -13.554], [-0.051, 5.89, -12.428], [-10.886, 1.426, -11.821], [-2.072, 1.475, -11.812], [-8.635, 0.083, -11.782], [-6.46, 1.569, -11.749], [-4.286, 0.079, -11.746], [-12.939, 4.664, -9.899], [-8.674, 4.566, -9.694], [-10.871, 3.035, -9.694], [-2.062, 3.061, -9.691], [-4.271, 4.558, -9.668], [-6.476, 3.114, -9.614], [0.004, 6.061, -7.628], [-10.815, 1.517, -7.538], [-2.129, 1.522, -7.544], [-8.654, 6.112, -7.554], [-4.293, 6.12, -7.547], [-6.477, 1.506, -7.527], [-10.797, 3.054, -5.399], [0.0, 4.581, -5.399], [-6.478, 3.054, -5.399], [-8.638, 4.581, -5.399], [-2.16, 3.054, -5.399], [-4.319, 4.581, -5.399], [-8.638, 0.0, -3.239], [-10.797, 1.527, -3.239], [-4.319, 0.0, -3.239], [-6.478, 1.527, -3.239], [0.0, 0.0, -3.239], [-2.16, 1.527, -3.239], [-6.478, 3.054, -1.08], [-8.638, 4.581, -1.08], [-2.16, 3.054, -1.08], [-4.319, 4.581, -1.08], [-10.797, 3.054, -1.08], [0.0, 4.581, -1.08], [-4.319, 0.0, 1.08], [-6.478, 1.527, 1.08], [0.0, 0.0, 1.08], [-2.16, 1.527, 1.08], [-8.638, 0.0, 1.08], [-10.797, 1.527, 1.08], [-2.16, 3.054, 3.239], [-4.319, 4.581, 3.239], [-10.797, 3.054, 3.239], [0.0, 4.581, 3.239], [-6.478, 3.054, 3.239], [-8.638, 4.581, 3.239], [0.0, 0.0, 5.399], [-2.16, 1.527, 5.399], [-8.638, 0.0, 5.399], [-10.797, 1.527, 5.399], [-4.319, 0.0, 5.399], [-6.478, 1.527, 5.399], [-6.476, 3.076, 7.521], [-8.655, 4.561, 7.537], [-2.155, 3.064, 7.562], [-10.814, 3.037, 7.563], [-4.313, 4.596, 7.566], [-12.956, 4.587, 7.561], [-6.516, 1.477, 9.615], [-4.27, 0.086, 9.685], [-8.671, 6.058, 9.698], [-0.038, 6.115, 9.719], [-10.809, 1.487, 9.718], [-2.131, 1.596, 9.764], [-6.398, 3.15, 11.601], [-4.251, 4.622, 11.786], [-10.821, 3.105, 11.792], [-0.034, 4.574, 11.868], [-8.645, 4.566, 11.881], [-2.16, 2.964, 12.064], [-5.64, 2.078, 13.918], [-8.952, 0.085, 14.011], [-11.186, 1.873, 14.177], [-3.148, 1.535, 14.202], [-12.573, 5.371, 14.362], [-4.548, 5.198, 14.395], [-0.681, 1.936, 14.681], [-6.772, 0.569, 15.48], [-6.652, 3.601, 15.578], [-10.548, 5.085, 16.468], [-0.772, 3.691, 16.498], [-10.486, 2.104, 16.579], [-0.836, 0.464, 16.713], [-2.822, 2.055, 16.72], [-2.927, 5.088, 16.852], [-8.033, 2.114, 17.038], [-8.044, 5.121, 17.02], [-4.852, 0.576, 17.109], [-4.797, 3.536, 17.163], [-11.759, 0.523, 18.121], [-11.777, 3.607, 18.104], [-2.523, 5.121, 19.324], [-2.507, 2.079, 19.241], [-5.809, 0.552, 19.406], [-5.824, 3.577, 19.432], [-7.803, 5.134, 19.527], [-7.844, 2.069, 19.523], [-9.84, 0.534, 19.726], [-9.836, 3.607, 19.702], [-0.041, 5.104, 19.738], [-0.044, 2.076, 19.736], [-3.79, 0.56, 20.87], [-3.782, 3.582, 20.877], [-7.511, 5.129, 22.036], [-7.511, 2.07, 21.999], [-10.731, 0.55, 22.061], [-10.706, 3.583, 22.025], [-12.729, 5.099, 22.22], [-12.759, 2.078, 22.222], [-1.801, 0.539, 22.372], [-1.824, 3.603, 22.444], [-5.047, 5.124, 22.492], [-5.034, 2.075, 22.503], [-8.77, 0.582, 23.624], [-8.753, 3.576, 23.624], [-12.491, 5.045, 24.708], [-12.503, 2.106, 24.695], [-2.742, 0.548, 24.666], [-2.724, 3.604, 24.786], [-4.771, 5.144, 24.99], [-4.709, 2.086, 24.982], [-6.777, 0.594, 25.132], [-6.773, 3.552, 25.193], [-9.997, 5.118, 25.148], [-10.049, 2.111, 25.235]]}}, {"contact_face": "(100)", "contact_strains_percent": [-1.8, -3.0], "area_angstrom2": 52.8, "formula": "As25Ge34In24Pt19", "electron_barrier_eV": -0.25, "hole_barrier_eV": 0.5, "interface_energy_J_per_m2": 0.65, "rough_electron_barriers_at_the_semiconductors_upper_and_lower_faces_from_the_field_in_its_middle_eV": [-0.41, -0.09], "k_mesh": [4, 4, 1], "largest_force_eV_per_angstrom": 0.077, "relaxation_settled": true, "thickest_mixed_layer_angstrom": 0.3, "contact_atoms": 53, "contact_atoms_over_3.6_angstrom_from_the_semiconductors": 40, "structure_from_the_learned_potential": {"lattice_angstrom": [[0.0, 6.108, 0.0], [-8.638, 0.0, 0.0], [0.986, -0.236, 43.596]], "species": ["Ge", "Ge", "Ge", "Ge", "Ge", "Ge", "Pt", "Pt", "Pt", "Ge", "Ge", "Pt", "In", "In", "As", "As", "As", "As", "In", "In", "In", "In", "As", "As", "In", "As", "In", "As", "In", "As", "In", "As", "In", "As", "In", "As", "In", "As", "In", "As", "In", "As", "In", "As", "In", "As", "In", "As", "As", "In", "In", "As", "In", "As", "In", "As", "As", "As", "In", "In", "Ge", "As", "Ge", "Pt", "Pt", "Pt", "Ge", "Ge", "Ge", "Ge", "Ge", "Ge", "Pt", "Pt", "Pt", "Ge", "Ge", "Ge", "Ge", "Ge", "Ge", "Pt", "Pt", "Pt", "Ge", "Ge", "Ge", "Ge", "Ge", "Ge", "Pt", "Pt", "Pt", "Ge", "Ge", "Ge", "Ge", "Ge", "Ge", "Pt", "Pt", "Pt"], "cartesian_positions_angstrom": [[-2.909, 4.074, -16.495], [-5.73, 4.074, -16.494], [-0.0, 4.085, -16.482], [-7.225, 1.011, -15.488], [-1.42, 1.011, -15.49], [-4.323, 0.967, -15.391], [-1.438, 4.834, -14.605], [-7.204, 4.834, -14.604], [-4.321, 4.734, -14.548], [-1.975, 2.645, -13.706], [-6.674, 2.643, -13.703], [-4.326, 2.087, -13.181], [-0.002, 5.686, -12.318], [-4.319, 5.626, -12.062], [-2.143, 1.348, -11.668], [-6.489, 1.348, -11.664], [0.004, 4.607, -9.83], [-4.315, 4.526, -9.682], [-2.117, 3.061, -9.635], [-6.515, 3.062, -9.632], [0.001, 6.074, -7.593], [-4.317, 6.12, -7.553], [-6.489, 1.5, -7.523], [-2.144, 1.501, -7.524], [-2.16, 3.054, -5.399], [-4.319, 4.581, -5.399], [-6.478, 3.054, -5.399], [0.0, 4.581, -5.399], [0.0, 0.0, -3.239], [-2.16, 1.527, -3.239], [-4.319, 0.0, -3.239], [-6.478, 1.527, -3.239], [-6.478, 3.054, -1.08], [0.0, 4.581, -1.08], [-2.16, 3.054, -1.08], [-4.319, 4.581, -1.08], [-4.319, 0.0, 1.08], [-6.478, 1.527, 1.08], [0.0, 0.0, 1.08], [-2.16, 1.527, 1.08], [-2.16, 3.054, 3.239], [-4.319, 4.581, 3.239], [-6.478, 3.054, 3.239], [0.0, 4.581, 3.239], [0.0, 0.0, 5.399], [-2.16, 1.527, 5.399], [-4.319, 0.0, 5.399], [-6.478, 1.527, 5.399], [-4.341, 4.506, 7.496], [-2.135, 3.075, 7.536], [-6.531, 3.036, 7.567], [-8.636, 4.608, 7.581], [-4.232, 0.057, 9.481], [-2.124, 1.581, 9.736], [-0.007, 6.103, 9.759], [-6.444, 1.482, 9.756], [-3.745, 4.705, 11.691], [-0.077, 4.374, 11.801], [-2.967, 2.217, 12.204], [-6.509, 2.341, 12.271], [-1.863, 5.353, 13.267], [-7.425, 5.401, 13.561], [-5.003, 5.417, 13.578], [-4.778, 1.584, 14.409], [-1.879, 1.446, 14.468], [-7.67, 1.527, 14.558], [-1.897, 3.774, 15.307], [-4.73, 3.822, 15.415], [-7.706, 3.785, 15.444], [-3.361, 0.775, 16.356], [-6.163, 0.813, 16.412], [-0.498, 0.769, 16.417], [-6.211, 4.614, 17.335], [-0.472, 4.598, 17.356], [-3.319, 4.597, 17.338], [-6.212, 2.346, 18.349], [-0.463, 2.317, 18.345], [-3.325, 2.314, 18.326], [-4.765, 5.37, 19.294], [-7.655, 5.371, 19.297], [-1.899, 5.365, 19.312], [-4.772, 1.548, 20.276], [-7.655, 1.547, 20.281], [-1.898, 1.541, 20.29], [-4.774, 3.832, 21.254], [-7.654, 3.832, 21.258], [-1.894, 3.825, 21.263], [-6.215, 0.777, 22.236], [-0.457, 0.776, 22.24], [-3.343, 0.771, 22.238], [-6.212, 4.6, 23.21], [-0.455, 4.6, 23.214], [-3.335, 4.596, 23.21], [-6.201, 2.316, 24.196], [-0.465, 2.316, 24.198], [-3.334, 2.311, 24.192], [-4.774, 5.372, 25.158], [-7.65, 5.392, 25.156], [-1.893, 5.371, 25.157], [-4.766, 1.533, 26.152], [-7.653, 1.568, 26.14], [-1.904, 1.532, 26.152]]}, "structure_relaxed_in_r2scan": {"lattice_angstrom": [[0.0, 6.108, 0.0], [-8.638, 0.0, 0.0], [0.988, -0.221, 43.634]], "species": ["Ge", "Ge", "Ge", "Ge", "Ge", "Ge", "Pt", "Pt", "Pt", "Ge", "Ge", "Pt", "In", "In", "As", "As", "As", "As", "In", "In", "In", "In", "As", "As", "In", "As", "In", "As", "In", "As", "In", "As", "In", "As", "In", "As", "In", "As", "In", "As", "In", "As", "In", "As", "In", "As", "In", "As", "As", "In", "In", "As", "In", "As", "In", "As", "As", "As", "In", "In", "Ge", "As", "Ge", "Pt", "Pt", "Pt", "Ge", "Ge", "Ge", "Ge", "Ge", "Ge", "Pt", "Pt", "Pt", "Ge", "Ge", "Ge", "Ge", "Ge", "Ge", "Pt", "Pt", "Pt", "Ge", "Ge", "Ge", "Ge", "Ge", "Ge", "Pt", "Pt", "Pt", "Ge", "Ge", "Ge", "Ge", "Ge", "Ge", "Pt", "Pt", "Pt"], "cartesian_positions_angstrom": [[-2.942, 4.084, -16.504], [-5.706, 4.084, -16.502], [-0.007, 4.086, -16.496], [-7.185, 0.983, -15.532], [-1.468, 0.983, -15.535], [-4.323, 0.98, -15.455], [-1.447, 4.823, -14.619], [-7.204, 4.822, -14.618], [-4.324, 4.764, -14.538], [-1.954, 2.637, -13.722], [-6.692, 2.637, -13.72], [-4.323, 2.084, -13.259], [-0.007, 5.667, -12.344], [-4.318, 5.646, -12.055], [-2.138, 1.352, -11.679], [-6.505, 1.349, -11.68], [-0.001, 4.615, -9.816], [-4.32, 4.522, -9.674], [-2.118, 3.05, -9.654], [-6.522, 3.049, -9.656], [-0.0, 6.08, -7.599], [-4.319, 6.119, -7.564], [-6.491, 1.507, -7.522], [-2.148, 1.507, -7.522], [-2.16, 3.054, -5.399], [-4.319, 4.581, -5.399], [-6.478, 3.054, -5.399], [0.0, 4.581, -5.399], [0.0, 0.0, -3.239], [-2.16, 1.527, -3.239], [-4.319, 0.0, -3.239], [-6.478, 1.527, -3.239], [-6.478, 3.054, -1.08], [0.0, 4.581, -1.08], [-2.16, 3.054, -1.08], [-4.319, 4.581, -1.08], [-4.319, 0.0, 1.08], [-6.478, 1.527, 1.08], [0.0, 0.0, 1.08], [-2.16, 1.527, 1.08], [-2.16, 3.054, 3.239], [-4.319, 4.581, 3.239], [-6.478, 3.054, 3.239], [0.0, 4.581, 3.239], [0.0, 0.0, 5.399], [-2.16, 1.527, 5.399], [-4.319, 0.0, 5.399], [-6.478, 1.527, 5.399], [-4.332, 4.512, 7.493], [-2.123, 3.08, 7.542], [-6.521, 3.03, 7.58], [-8.624, 4.614, 7.577], [-4.215, 0.049, 9.504], [-2.099, 1.575, 9.705], [0.017, 6.084, 9.793], [-6.427, 1.494, 9.762], [-3.8, 4.669, 11.698], [-0.121, 4.341, 11.816], [-2.923, 2.205, 12.182], [-6.453, 2.384, 12.284], [-1.907, 5.38, 13.25], [-7.447, 5.394, 13.555], [-5.016, 5.437, 13.588], [-4.774, 1.602, 14.421], [-1.876, 1.465, 14.458], [-7.665, 1.547, 14.53], [-1.91, 3.778, 15.298], [-4.748, 3.828, 15.414], [-7.699, 3.793, 15.438], [-3.345, 0.792, 16.35], [-6.174, 0.831, 16.41], [-0.487, 0.782, 16.393], [-6.209, 4.616, 17.341], [-0.479, 4.598, 17.344], [-3.336, 4.601, 17.339], [-6.213, 2.348, 18.355], [-0.466, 2.319, 18.347], [-3.341, 2.31, 18.327], [-4.779, 5.373, 19.298], [-7.662, 5.374, 19.287], [-1.903, 5.355, 19.306], [-4.774, 1.552, 20.287], [-7.661, 1.556, 20.279], [-1.898, 1.547, 20.287], [-4.776, 3.84, 21.266], [-7.654, 3.85, 21.264], [-1.902, 3.832, 21.272], [-6.22, 0.794, 22.246], [-0.456, 0.783, 22.243], [-3.337, 0.776, 22.239], [-6.214, 4.606, 23.22], [-0.456, 4.597, 23.22], [-3.339, 4.598, 23.219], [-6.204, 2.32, 24.218], [-0.457, 2.313, 24.216], [-3.344, 2.305, 24.194], [-4.783, 5.378, 25.166], [-7.655, 5.391, 25.171], [-1.888, 5.376, 25.164], [-4.768, 1.543, 26.162], [-7.655, 1.56, 26.176], [-1.904, 1.546, 26.152]]}}, {"contact_face": "(010)", "contact_strains_percent": [6.0, -3.0], "area_angstrom2": 52.8, "formula": "As24Ge35In24Pt19", "electron_barrier_eV": -0.22, "hole_barrier_eV": 0.46, "interface_energy_J_per_m2": 0.6, "k_mesh": [4, 4, 1], "largest_force_eV_per_angstrom": 0.118, "relaxation_settled": true, "thickest_mixed_layer_angstrom": 0.0, "contact_atoms": 54, "contact_atoms_over_3.6_angstrom_from_the_semiconductors": 38, "structure_from_the_learned_potential": {"lattice_angstrom": [[0.0, 6.108, 0.0], [-8.638, 0.0, 0.0], [-2.904, -0.013, 44.496]], "species": ["Ge", "Ge", "Ge", "Ge", "Ge", "Ge", "Pt", "Pt", "Pt", "Ge", "Ge", "Pt", "In", "In", "As", "As", "As", "As", "In", "In", "In", "In", "As", "As", "In", "As", "In", "As", "In", "As", "In", "As", "In", "As", "In", "As", "In", "As", "In", "As", "In", "As", "In", "As", "In", "As", "In", "As", "As", "In", "In", "As", "In", "In", "As", "As", "As", "As", "In", "In", "Ge", "Ge", "Ge", "Pt", "Pt", "Pt", "Ge", "Ge", "Ge", "Ge", "Ge", "Ge", "Pt", "Pt", "Pt", "Ge", "Ge", "Ge", "Ge", "Ge", "Ge", "Pt", "Pt", "Pt", "Ge", "Ge", "Ge", "Ge", "Ge", "Ge", "Pt", "Pt", "Pt", "Ge", "Ge", "Ge", "Ge", "Ge", "Ge", "Pt", "Pt", "Pt"], "cartesian_positions_angstrom": [[-1.466, 3.588, -16.85], [-7.172, 3.586, -16.847], [-4.318, 3.531, -16.782], [-2.893, 0.411, -15.266], [-5.754, 0.409, -15.267], [-0.002, 0.628, -15.171], [-1.378, 4.614, -14.566], [-7.266, 4.61, -14.562], [-4.322, 4.496, -14.427], [-2.636, 2.546, -13.881], [-6.004, 2.546, -13.876], [-0.009, 2.362, -13.335], [-0.003, 5.624, -12.221], [-4.326, 5.806, -12.066], [-2.065, 1.425, -11.774], [-6.568, 1.425, -11.772], [0.007, 4.594, -9.756], [-4.312, 4.559, -9.718], [-2.137, 3.057, -9.668], [-6.488, 3.057, -9.666], [0.002, 6.109, -7.566], [-4.317, 6.102, -7.559], [-2.158, 1.513, -7.539], [-6.474, 1.512, -7.538], [-2.16, 3.054, -5.399], [-4.319, 4.581, -5.399], [-6.478, 3.054, -5.399], [0.0, 4.581, -5.399], [0.0, 0.0, -3.239], [-2.16, 1.527, -3.239], [-4.319, 0.0, -3.239], [-6.478, 1.527, -3.239], [-6.478, 3.054, -1.08], [0.0, 4.581, -1.08], [-2.16, 3.054, -1.08], [-4.319, 4.581, -1.08], [-4.319, 0.0, 1.08], [-6.478, 1.527, 1.08], [0.0, 0.0, 1.08], [-2.16, 1.527, 1.08], [-2.16, 3.054, 3.239], [-4.319, 4.581, 3.239], [-6.478, 3.054, 3.239], [0.0, 4.581, 3.239], [0.0, 0.0, 5.399], [-2.16, 1.527, 5.399], [-4.319, 0.0, 5.399], [-6.478, 1.527, 5.399], [-4.324, 4.553, 7.521], [-2.149, 3.056, 7.558], [-6.5, 3.055, 7.558], [-0.005, 4.586, 7.567], [-4.327, 0.053, 9.592], [-0.008, 6.08, 9.74], [-2.139, 1.52, 9.728], [-6.513, 1.52, 9.729], [-4.328, 4.508, 11.635], [-0.008, 4.534, 11.92], [-2.307, 2.75, 12.077], [-6.353, 2.754, 12.078], [-4.328, 5.633, 13.779], [-1.374, 5.582, 13.902], [-7.288, 5.584, 13.905], [-5.826, 1.509, 14.46], [-2.842, 1.513, 14.463], [-0.017, 1.465, 14.713], [-4.332, 3.507, 15.241], [-7.225, 3.489, 15.349], [-1.438, 3.492, 15.35], [-5.748, 0.501, 16.827], [-2.927, 0.503, 16.828], [-0.02, 0.491, 17.0], [-1.477, 4.571, 17.643], [-4.336, 4.54, 17.592], [-7.196, 4.571, 17.64], [-0.016, 2.589, 18.458], [-2.904, 2.527, 18.401], [-5.766, 2.526, 18.398], [-1.468, 5.582, 19.97], [-4.337, 5.576, 19.928], [-7.208, 5.581, 19.968], [-0.021, 1.504, 20.743], [-2.904, 1.504, 20.727], [-5.776, 1.502, 20.723], [-1.465, 3.532, 21.511], [-4.34, 3.54, 21.495], [-7.211, 3.53, 21.508], [-0.022, 0.475, 23.058], [-2.906, 0.484, 23.05], [-5.789, 0.478, 23.046], [-1.465, 4.561, 23.829], [-4.342, 4.565, 23.822], [-7.221, 4.549, 23.831], [-0.021, 2.523, 24.601], [-2.904, 2.531, 24.605], [-5.779, 2.522, 24.598], [-1.49, 5.625, 26.133], [-4.316, 5.626, 26.129], [-7.222, 5.564, 26.153], [-0.02, 1.474, 26.923], [-2.906, 1.579, 26.956], [-5.79, 1.473, 26.922]]}, "structure_relaxed_in_r2scan": {"lattice_angstrom": [[0.0, 6.108, 0.0], [-8.638, 0.0, 0.0], [-2.899, -0.01, 44.505]], "species": ["Ge", "Ge", "Ge", "Ge", "Ge", "Ge", "Pt", "Pt", "Pt", "Ge", "Ge", "Pt", "In", "In", "As", "As", "As", "As", "In", "In", "In", "In", "As", "As", "In", "As", "In", "As", "In", "As", "In", "As", "In", "As", "In", "As", "In", "As", "In", "As", "In", "As", "In", "As", "In", "As", "In", "As", "As", "In", "In", "As", "In", "In", "As", "As", "As", "As", "In", "In", "Ge", "Ge", "Ge", "Pt", "Pt", "Pt", "Ge", "Ge", "Ge", "Ge", "Ge", "Ge", "Pt", "Pt", "Pt", "Ge", "Ge", "Ge", "Ge", "Ge", "Ge", "Pt", "Pt", "Pt", "Ge", "Ge", "Ge", "Ge", "Ge", "Ge", "Pt", "Pt", "Pt", "Ge", "Ge", "Ge", "Ge", "Ge", "Ge", "Pt", "Pt", "Pt"], "cartesian_positions_angstrom": [[-1.478, 3.572, -16.887], [-7.162, 3.571, -16.887], [-4.318, 3.488, -16.79], [-2.928, 0.398, -15.29], [-5.712, 0.398, -15.288], [-0.004, 0.664, -15.2], [-1.356, 4.594, -14.586], [-7.287, 4.596, -14.586], [-4.32, 4.412, -14.414], [-2.657, 2.528, -13.904], [-5.984, 2.529, -13.904], [0.001, 2.405, -13.363], [0.002, 5.57, -12.24], [-4.317, 5.773, -12.103], [-2.027, 1.451, -11.791], [-6.605, 1.452, -11.789], [0.003, 4.61, -9.726], [-4.315, 4.562, -9.719], [-2.132, 3.059, -9.684], [-6.498, 3.06, -9.683], [0.001, 6.127, -7.557], [-4.317, 6.102, -7.567], [-2.163, 1.522, -7.54], [-6.472, 1.522, -7.54], [-2.16, 3.054, -5.399], [-4.319, 4.581, -5.399], [-6.478, 3.054, -5.399], [0.0, 4.581, -5.399], [0.0, 0.0, -3.239], [-2.16, 1.527, -3.239], [-4.319, 0.0, -3.239], [-6.478, 1.527, -3.239], [-6.478, 3.054, -1.08], [0.0, 4.581, -1.08], [-2.16, 3.054, -1.08], [-4.319, 4.581, -1.08], [-4.319, 0.0, 1.08], [-6.478, 1.527, 1.08], [0.0, 0.0, 1.08], [-2.16, 1.527, 1.08], [-2.16, 3.054, 3.239], [-4.319, 4.581, 3.239], [-6.478, 3.054, 3.239], [0.0, 4.581, 3.239], [0.0, 0.0, 5.399], [-2.16, 1.527, 5.399], [-4.319, 0.0, 5.399], [-6.478, 1.527, 5.399], [-4.324, 4.558, 7.522], [-2.149, 3.056, 7.562], [-6.499, 3.056, 7.562], [-0.004, 4.585, 7.558], [-4.326, 0.058, 9.605], [-0.009, 6.073, 9.743], [-2.138, 1.53, 9.723], [-6.516, 1.529, 9.722], [-4.33, 4.499, 11.628], [-0.014, 4.527, 11.918], [-2.301, 2.742, 12.094], [-6.362, 2.743, 12.092], [-4.329, 5.634, 13.775], [-1.374, 5.599, 13.953], [-7.299, 5.595, 13.96], [-5.808, 1.484, 14.446], [-2.861, 1.496, 14.456], [-0.016, 1.468, 14.742], [-4.336, 3.53, 15.289], [-7.184, 3.48, 15.383], [-1.476, 3.486, 15.384], [-5.76, 0.496, 16.841], [-2.915, 0.501, 16.851], [-0.02, 0.476, 17.017], [-1.484, 4.569, 17.66], [-4.337, 4.552, 17.628], [-7.191, 4.57, 17.655], [-0.018, 2.594, 18.45], [-2.898, 2.541, 18.423], [-5.777, 2.538, 18.412], [-1.477, 5.578, 19.978], [-4.333, 5.581, 19.942], [-7.205, 5.573, 19.971], [-0.021, 1.486, 20.726], [-2.902, 1.514, 20.744], [-5.773, 1.499, 20.726], [-1.452, 3.532, 21.51], [-4.344, 3.548, 21.495], [-7.216, 3.525, 21.507], [-0.015, 0.46, 23.044], [-2.902, 0.474, 23.061], [-5.786, 0.459, 23.038], [-1.458, 4.554, 23.826], [-4.34, 4.559, 23.819], [-7.221, 4.536, 23.826], [-0.022, 2.517, 24.593], [-2.903, 2.533, 24.581], [-5.776, 2.517, 24.588], [-1.512, 5.635, 26.115], [-4.29, 5.633, 26.111], [-7.22, 5.554, 26.142], [-0.011, 1.44, 26.901], [-2.901, 1.618, 26.934], [-5.788, 1.44, 26.898]]}}], "notes_on_the_results": {"notes": ["at electron barriers under 0.11 eV the Fermi level is inside r²SCAN's own conduction band, whose electrons may hold the barrier up", "the search could add or remove atoms at the chemical potentials given, as if from a reservoir, and the interface energy includes what that gained; had the two crystals been their only source, with pure elements left over, the same cells would give 0.85 J/m², or less if those elements reacted in turn"]}, "run_times": ["structure search with the learned potential PET-MAD, 6 runs (92 to 155 atoms): 477 to 996 s each on 16 vCPUs (AMD EPYC).", "r²SCAN relaxation in our DFT code, 4 runs (92 to 146 atoms): 75 to 151 s each on 16 vCPUs (AMD EPYC).", "r²SCAN single point in our DFT code (92 atoms): 357 s on 16 vCPUs (AMD EPYC).", "r²SCAN single point in our DFT code, 3 runs (102 to 146 atoms): 134 to 157 s each on 16 vCPUs (AMD EPYC)."]}